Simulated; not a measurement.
{"property": "capture of carriers at a defect's level", "host": "α-Al₂O₃", "formula": "Al2O3", "space_group": "R-3c", "defect": "C on a site of O next to Ga on a site of Al", "symbol": "C_O–Ga_Al", "level": "(+1/0)", "series": ["Capture at the levels of C_O–Ga_Al in α-Al₂O₃", "Capture at the (+1/0) level of C_O in α-Al₂O₃, alone and with a neighbouring defect", "Capture at the (+1/0) level of Ga_Al in α-Al₂O₃, alone and with a neighbouring defect"], "method": "Every value is calculated by DFT, and not measured, in our plane-wave PAW DFT code. Each is under its method's name: the screened hybrid HSE06; DD-r²SCAN, which is r²SCAN with a share of 1/ε∞ = 0.322 of unscreened exact exchange; the middle-range hybrid HISS; or plain r²SCAN, whose gap is too narrow. The cell has 190 sites, on r²SCAN's lattice, with one mean-value k-point and smooth cutoffs centred on 510 eV (HSE06 and HISS) and 540 eV (DD-r²SCAN and r²SCAN). Each charge's start came from a search of many sites, shapes and spins in r²SCAN and HSE06, on an earlier build. HSE06 relaxed those starts. To find two states that a downhill path joins, one charge's structure is then given the other charge and relaxed. Each method relaxed both states at those spins, and followed each along the line through the minima, with closed shells kept unpolarised. Lower electronic states were searched for at both minima's structures, and not at the other points. The points take a looser SCF tolerance than the default, which moved a test's energy by under 0.2 meV. Where the carrier leaves its orbital on the defect, the difference of the two curves is extended as a straight line. Levels have Kumagai and Oba's correction (Phys. Rev. B 89, 195205), and count from that method's own band edges. The ions beyond the cell are added, as a second vibration that a point charge displaces, to the relaxation energies, Huang–Rhys factors, light, barriers and cross-sections. Cross-sections follow Alkauskas, Yan and Van de Walle (Phys. Rev. B 90, 075202), on each method's anharmonic curves. All take HSE06's electron–phonon coupling with the bands within 26 meV of the edge, uncorrected for the cell's charge, and a point charge's Sommerfeld factor at HSE06's harmonic mean mass. That analysis is by our own code. There is no spin–orbit coupling, dispersion term, vibrational entropy or narrowing of the gap by vibrations.", "lab_check": {"result": "This kind missed most of the marks that were set before it was compared with measurements. Only its levels passed. The figures are HSE06's, mostly for Si, Ge and GaN, and no gate oxide or silicon nitride was checked.", "levels": "Passed in HSE06 and DD-r²SCAN, and missed in the other two. 55 of 57 were found, and missed by 0.13 eV on average (10% of the gap), and by up to 0.67. DD-r²SCAN's missed by 0.13, HISS's by 0.18 and r²SCAN's by 0.28. Differences within a host missed by 0.14 eV, which is 90% of their mean size, though those over 0.2 eV had the right sign in 93% of pairs. The only three in oxides (Ga₂O₃ and ZnO) were all about 0.4 eV too shallow (34 to 71% of their depth). HSE06's gaps of GaN and AlN are 8% too narrow, and the other hybrids' 5 to 16% too wide. Oxides' gaps may be further off.", "relaxation_energies": "Missed. 20 were too large by 0.17 eV on average (53% of the measured mean), as an offset and not a factor, and the other hybrids' were larger still. In GaN about 0.07 eV of that comes from how the measured ones are defined. Changes within a host were good to 28%, and those over 0.1 eV had the right sign in 96% of pairs. Ten phonon energies were 37% too low, largely as they leave out the ions beyond the cell.", "light": "Missed. All 16 energies were too low, by 0.45 eV on average (17%; DD-r²SCAN's missed by 12% and HISS's by 11%) and by up to 1.3 in ZnO, though changes over 0.2 eV within a host all had the right sign. Ten widths in GaN were within 11% on average, but their order was unreliable.", "cross_sections": "Missed badly. 30 of 44 got a value. The 16 that release under three times their relaxation energy were off by a median factor of 10, and by up to 10⁵. The other 14 were off by a median factor of about 6,000, and by up to 10¹⁰ or more, nearly all too low, as were all 7 at attractive centres.", "barriers": "Missed. The cross-sections' own had a value for only 11, which missed by 0.02 eV on average, or as much as their size. Of the 16 classical barriers on the curves, 8 were under 0.1 eV, and the rest were 0.12 to 2.3 eV. So a high barrier or a small cross-section here doesn't show that the real capture is slow."}, "known_error": "A random sample, of 69 levels of 25 defects, was repeated in HSE06 in a cell about twice as large, at one k-point. In gaps over 2 eV the levels moved by 0.3% of the gap on average, the relaxation energies by 1.5% of their mean and the barriers by 5% of theirs. In narrower gaps those were 1.3%, 7% and 27%, the last mostly in a few cases. Cross-sections typically moved under twofold, but at worst by over 10⁵ (in Ge). By the later, fuller set of those repeats, about one in nine distances between the minima, and one in seven Huang–Rhys factors, moved by 10% or more. Searching 26 crossings in all coordinates changed their barriers by about 20% of their mean, and lowered 5 by over 0.1 eV. In a small cell, VASP's HSE06 repeated 172 sums of the two relaxation energies to 0.3% of their mean in the wider gaps, and to 0.5% in the narrower. In one more it ended in another electronic state, and was 55% higher. A barrier that rests on an extended curve is rough. Searching 61 defects again, with three times the random moves, found a lower state at 7 of their 183 stable charges (4%).", "definitions": "Q is the mass-weighted distance along the straight line from the higher charge's minimum (x = 0) to the lower's (x = 1). A charge's relaxation energy is its energy at the other's structure above its own minimum. Its phonon energy is from the cell's curvature along Q about that minimum, and its Huang–Rhys factor counts the phonons in its relaxation. A barrier on the curves is the least classical energy at which the two states meet, with the carrier at its band's edge. Tunnelling or a crossing off the line can make a real activation energy far lower, and a repulsive centre's field adds to it. Marcus's is (released − λ)²/4λ, for the mean relaxation energy λ, where the two are within twofold. A capture is inverted if it releases more than the final charge's relaxation energy. Light's energies are vertical ones, between the level and that band's edge. They're given where they lie in the gap and both charges keep the carrier on the defect, and don't show that it glows. A width is at half height, for a Gaussian. It takes one vibration along the line for all those in the cell, and so is narrower than they would give wherever soft and stiff ones both take part. A cross-section is for direct capture by many phonons alone, into one final structure, and is the coefficient over √(3kT/m), with the density-of-states mass. It leaves out capture through excited or hydrogen-like states, other vibrations, Auger capture and light, so a real one can be far larger. The carrier is taken to be in its band, though many oxides trap holes by themselves. A host's atom between the sites, with an empty site beside it, has sometimes just swung aside by about 1 Å, with its bonds whole. A small v is a vacancy.", "notes_with_values_in_HSE06_unless_they_name_another_method": ["Some of these results are doubtful; see the notes after them."], "band_gap_eV": {"HSE06": 8.11, "DD-r²SCAN": 10.15, "HISS": 9.45, "r²SCAN": 7.15}, "level_above_valence_band_eV": {"HSE06": 2.87, "DD-r²SCAN": 3.73, "HISS": 3.39, "r²SCAN": 1.9}, "distance_between_the_minima_u½Å": {"HSE06": 4.11, "DD-r²SCAN": 4.14, "HISS": 4.19, "r²SCAN": 3.97}, "longest_move_of_an_atom_Å": {"HSE06": 0.69, "DD-r²SCAN": 0.69, "HISS": 0.7, "r²SCAN": 0.67}, "part_of_each_relaxation_energy_from_ions_beyond_the_cell_eV": 0.39, "states": [{"charge": 1, "net_spin_μB": 1, "structure_in_HSE06": "One C lies 0.58 Å from a 4-fold site of O, with 1 O at 1.52 Å, 2 Al at 1.94 to 2.04 Å and 1 Ga at 2.01 Å. One Ga lies on a 6-fold site of Al, with 5 O at 1.89 to 2.11 Å and 1 C at 2.01 Å. Those two atoms are 2.01 Å apart. Of the host's other atoms, these have drawn apart: O–Al from 1.97 to 2.81 Å.", "relaxation_energy_eV": {"HSE06": 2.07, "DD-r²SCAN": 2.09, "HISS": 2.23, "r²SCAN": 1.65}, "phonon_energy_meV": {"HSE06": 83, "DD-r²SCAN": 84, "HISS": 88, "r²SCAN": 73}, "Huang_Rhys_factor": {"HSE06": 24.0, "DD-r²SCAN": 24.0, "HISS": 24.0, "r²SCAN": 21.0}}, {"charge": 0, "net_spin_μB": 2, "structure_in_HSE06": "One C lies on a 4-fold site of O, with 1 Ga at 1.90 Å and 3 Al at 1.94 to 2.13 Å. One Ga lies on a 6-fold site of Al, with 1 C at 1.90 Å and 5 O at 1.90 to 2.11 Å. Those two atoms are 1.90 Å apart.", "relaxation_energy_eV": {"HSE06": 4.93, "DD-r²SCAN": 5.37, "HISS": 5.46, "r²SCAN": 4.79}, "phonon_energy_meV": {"HSE06": 52, "DD-r²SCAN": 53, "HISS": 53, "r²SCAN": 52}, "Huang_Rhys_factor": {"HSE06": 91.0, "DD-r²SCAN": 98.0, "HISS": 100.0, "r²SCAN": 89.0}}], "electron_capture": {"reaction": "C_O–Ga_Al(+1) + e⁻ → C_O–Ga_Al(0)", "centre": "attractive", "energy_released_eV": {"HSE06": 5.25, "DD-r²SCAN": 6.42, "HISS": 6.05, "r²SCAN": 5.25}, "barrier_rests_on_an_extended_curve_in": "HSE06, DD-r²SCAN, HISS and r²SCAN", "barrier_on_the_curves_eV": {"HSE06": 0.0, "DD-r²SCAN": "0.1 to 0.3, by where the extension begins", "HISS": 0.01, "r²SCAN": 0.03}, "emitted_light_eV": {"HSE06": 0.32, "DD-r²SCAN": 1.05, "HISS": 0.59, "r²SCAN": 0.47}, "absorbed_light_that_frees_the_carrier_eV": {"HSE06": 7.32, "DD-r²SCAN": 8.51, "HISS": 8.28, "r²SCAN": 6.9}, "doubts_on_the_cross_section": "An attractive centre often captures much faster through its hydrogen-like states.", "direct_multiphonon_cross_section_at_300_K_cm²": {"HSE06": 9.5e-15, "HISS": 7.2e-15, "r²SCAN": 5.5e-15}, "its_range_among_the_hybrids_in_decades": 0.1, "in_HSE06": {"coupling_eV_per_u½Å": 0.0095, "coupling_taken_at": "C_O–Ga_Al(0)", "Sommerfeld_factor_at_300_K": 10.0, "coefficient_at_300_K_cm³_per_s": 1.8e-07, "cross_section_cm²": {"150 K": 2e-14, "450 K": 5.9e-15}, "its_activation_energy_near_300_K_eV": -0.03}}, "hole_capture": {"reaction": "C_O–Ga_Al(0) + h⁺ → C_O–Ga_Al(+1)", "centre": "neutral", "energy_released_eV": {"HSE06": 2.87, "DD-r²SCAN": 3.73, "HISS": 3.39, "r²SCAN": 1.9}, "barrier_on_the_curves_eV": {"HSE06": "not found, as the level stops moving", "DD-r²SCAN": "not found, as the level stops moving", "HISS": "not found, as the level stops moving", "r²SCAN": 0.03}, "emitted_light_eV": {"HSE06": 0.79, "DD-r²SCAN": 1.64, "HISS": 1.16, "r²SCAN": 0.25}, "absorbed_light_that_frees_the_carrier_eV": {"HSE06": 7.79, "DD-r²SCAN": 9.1, "HISS": 8.85, "r²SCAN": 6.68}, "no_cross_section": "The curves give none."}, "agreement_between_methods": {"the_level_lies": {"in the gap's lower half": "HSE06, DD-r²SCAN, HISS and r²SCAN"}, "the_electron's_capture_is": {"inverted": "HSE06, DD-r²SCAN, HISS and r²SCAN"}, "the_hole's_capture_is": {"inverted": "HSE06, DD-r²SCAN, HISS and r²SCAN"}, "range_of_λ_among_the_hybrids_as_percent_of_its_mean": 9}, "atoms_in_HSE06": {"orbital_that_takes_the_carrier": "By Löwdin's projections at x = 0.5 and one k-point, which can make like atoms differ, it has 62% on C1 (mostly p) and 18% on O1 (mostly p), and 1% on the half of the atoms that is furthest from the defect.", "bonds_and_near_distances_that_change_most_Å_from_+1_to_0": ["O1–C1 1.519 → 2.734", "O1–Al5 2.815 → 1.987", "Al3–C1 2.425 → 2.081", "Al4–O1 2.000 → 1.866", "Al2–O8 1.825 → 1.955", "Al2–O7 2.169 → 2.052"], "columns": "atom | place at x = 0, in Å from the defect's middle | move to x = 1, in Å | moments at x = 0 and 1, in μB | Bader charges likewise", "nearest_atoms": ["C1 | -0.56 0.81 0.21 | 0.33 -0.19 0.42 | 0.53 1.16 | -0.91 -1.46", "Ga1 | 0.56 -0.81 -0.21 | 0.05 -0.05 -0.01 | 0.05 0.09 | 1.90 1.90", "O1 | -0.97 1.61 -1.01 | -0.11 0.43 -0.53 | 0.06 0.04 | -1.43 -1.72", "O2 | 2.27 -0.90 0.61 | 0.06 -0.03 0.01 | 0.00 0.01 | -1.61 -1.63", "O3 | -0.41 -2.22 0.63 | 0.01 -0.04 -0.01 | 0.01 0.03 | -1.61 -1.62", "Al1 | -1.98 0.57 1.51 | 0.04 0.03 0.04 | 0.03 0.09 | 2.56 2.56", "O4 | 1.32 -2.08 -1.59 | 0.01 -0.01 0.00 | 0.00 0.00 | -1.65 -1.64", "Al2 | 0.84 1.92 -0.76 | -0.22 0.02 -0.03 | 0.04 0.10 | 2.57 2.57", "O5 | -0.94 -0.92 -1.65 | 0.00 0.07 0.02 | 0.06 0.03 | -1.64 -1.66", "O6 | 1.38 0.47 -1.67 | -0.06 0.02 0.00 | 0.00 0.01 | -1.67 -1.67", "Al3 | 0.52 2.04 2.00 | -0.02 -0.05 0.01 | 0.05 0.10 | 2.57 2.57", "O7 | -0.14 3.23 0.67 | -0.03 -0.03 -0.04 | 0.06 0.05 | -1.70 -1.71", "O8 | 2.05 1.96 0.61 | -0.05 -0.03 -0.01 | 0.02 0.06 | -1.73 -1.70", "Al4 | -1.84 0.47 -2.40 | 0.02 0.10 0.00 | 0.01 0.01 | 2.58 2.59", "Al5 | -1.89 3.43 -2.96 | 0.06 -0.11 0.09 | 0.00 0.00 | 2.58 2.59"]}, "curves_in_HSE06": {"columns": "x | Q in u½Å | the cell's energy in eV above its own minimum, of C_O–Ga_Al(+1) | of C_O–Ga_Al(0). Brackets mark a point that the curve leaves out, as one charge's electrons are changing their state there or before it, and a dash one that wasn't obtained.", "points": ["-0.31 | -1.29 | 2.685 | –", "-0.26 | -1.05 | 1.457 | –", "-0.18 | -0.76 | 0.614 | –", "-0.15 | -0.64 | 0.398 | (5.471)", "0.00 | 0.00 | 0.000 | (4.534)", "0.17 | 0.68 | 0.200 | 3.245", "0.33 | 1.37 | 0.557 | 2.021", "0.50 | 2.05 | 0.905 | 1.121", "0.67 | 2.74 | 1.201 | 0.507", "0.83 | 3.42 | 1.445 | 0.133", "1.00 | 4.11 | 1.678 | 0.000", "1.17 | 4.82 | 2.061 | 0.175", "1.31 | 5.40 | 2.612 | 0.645", "1.44 | 5.93 | 3.450 | 1.457", "1.56 | 6.41 | (4.655) | 2.671"]}, "host_crystal": {"primitive_cell_Å": ["-4.7596 0.0000 0.0000", "2.3798 -4.1219 0.0000", "-2.3798 1.3740 4.3321"], "supercell_matrix": [[-2, -3, -1], [0, 2, -1], [3, 0, -1]], "nearest_image_Å": 12.7, "means_over_directions_in_r²SCAN": {"optical_permittivity": 3.1, "static_permittivity": 10.1, "mean_longitudinal_optical_phonon_meV": 108}, "masses_of_one_band_and_valley_in_HSE06": {"electron": {"density_of_states": 0.38, "harmonic_mean": 0.38}, "hole": {"density_of_states": 2.1, "harmonic_mean": 0.9}}}, "notes_on_the_results": {"notes_with_values_in_HSE06_unless_they_name_another_method": ["C_O–Ga_Al(+1) is never the lowest charge (a negative U), by at least 0.04 eV: +2 and 0 are equal at 2.90 eV from the valence band's edge.", "At the other charge's structure C_O–Ga_Al(+1) has a lower electronic state than the one whose values are given: by 0.11 eV in DD-r²SCAN (net spin 3 μB), 0.08 eV in HISS (net spin 3 μB) and 0.07 eV in r²SCAN (net spin 3 μB).", "At the other charge's structure C_O–Ga_Al(0) has a lower electronic state than the one whose values are given: by 3.06 eV in HSE06 (net spin 0 μB), 3.09 eV in DD-r²SCAN (net spin 0 μB), 3.32 eV in HISS (net spin 0 μB) and 2.75 eV in r²SCAN (net spin 0 μB).", "In HSE06, DD-r²SCAN and HISS the level stops moving along the line before it reaches the valence band. An excited state, which an extended curve may follow, or other motions could still take it there, so this doesn't show that holes are captured slowly.", "In HSE06, DD-r²SCAN and HISS the carrier changes its orbital on the defect between the minima. The curves keep to one orbital, so barriers beyond that change are less sure.", "In HSE06, DD-r²SCAN, HISS and r²SCAN an atom moves by over 0.6 Å, so one straight vibration describes the change only roughly.", "In DD-r²SCAN the range of the electron's barrier includes an extension from a point at which two orbitals seem to mix, which tends to be too high."]}, "run_times": ["HSE06 relaxation and search for lower electronic states in our DFT code, 3 runs (190 atoms): 26 to 28 s each on one H100.", "HSE06 in our DFT code: both charges' relaxations, the points of both curves, and the searches for lower electronic states (190 atoms): 223 s on one H100.", "HSE06 relaxation of the perfect supercell, and band edges in the primitive cell, in our DFT code (190 atoms): 22 s on one H200.", "HSE06 electron–phonon couplings with the band edges in our DFT code (190 atoms): 128 s on one H100.", "DD-r²SCAN in our DFT code: both charges' relaxations, the points of both curves, and the searches for lower electronic states (190 atoms): 340 s on one H100.", "DD-r²SCAN relaxation of the perfect supercell, and band edges in the primitive cell, in our DFT code (190 atoms): 14 s on one H200.", "HISS in our DFT code: both charges' relaxations, the points of both curves, and the searches for lower electronic states (190 atoms): 318 s on one H100.", "HISS relaxation of the perfect supercell, and band edges in the primitive cell, in our DFT code (190 atoms): 28 s on one H200.", "r²SCAN in our DFT code: both charges' relaxations, the points of both curves, and the searches for lower electronic states (190 atoms): 883 s on 32 vCPUs (Intel Xeon 6975P-C).", "r²SCAN relaxation of the perfect supercell, and band edges in the primitive cell, in our DFT code (190 atoms): 12 s on 32 vCPUs (AMD EPYC)."]}